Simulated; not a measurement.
{"formula": "CaNi2Sn", "space_group": "R-3m", "property": "Mössbauer parameters", "of": {"nucleus": "119Sn"}, "method": {"name": "r²SCAN", "program": "dft", "known_error": "In our tests its isomer shifts missed 27 measured ones by 0.12 mm/s on average, and its splittings were typically a quarter off, and too large for tin(II)."}, "notes": ["The parameters are for atoms at rest. Velocities are for the γ ray of 23.87 keV. The splitting has the sign of eQVzz, for the excited level's tabulated quadrupole moment Q of −132 mb (Stone, IAEA, INDC(NDS)-0833, 2021).", "The isomer shift is against CaSnO₃ or SnO₂, from the density at the nucleus by a straight line that is fitted to the measured shifts of 27 sites. How well it ranks similar crystals hasn't been tested.", "Spin–orbit coupling is left out, which can move the gradients at and beside Sn. In our tests it moved some heavy elements' by next to nothing, and Bi's in Bi₂Se₃ by over half."], "values": {"sites": {"Sn": {"isomer_shift_mm_per_s": 1.53, "quadrupole_splitting_mm_per_s": -2.0, "Vzz_1e21_V_per_m2": 24.1, "asymmetry": 0, "Vzz_axis": "along c"}}}, "structure": {"cell": {"a": 4.322, "c": 14.687}, "sites": [["Ca", "3a", 0, 0, 0], ["Ni", "6c", 0, 0, 0.1888], ["Sn", "3b", 0, 0, 0.5]], "relaxed_in": "r²SCAN", "starting_structure": "a calculated one from the Alexandria database"}, "ground_state": {"method": "r²SCAN", "program": "dft", "energy_above_hull_meV_per_atom": 49, "magnetic_order": "none"}, "notes_on_the_results": {"notes": ["By Löwdin's projections, Sn's valence shell holds 1.41 s and 3.39 p electrons, of which the p orbital along the axis of Vzz holds 1.10 electrons, and the two across it 1.15 each on average. These counts move charge from anions to cations, so they compare only between sites with like neighbours, and to about 0.03 electron. In our tests an imbalance of under 0.2 electron followed the gradient poorly. In a few test crystals an s electron was worth about +3.6 mm/s of shift, and a p electron −0.4.", "The remaining notes are on the crystal's structure and ground state.", "Another structure of this formula, one from Alexandria in space group Pmma, lies 5 meV per atom below the crystal."]}, "run_times": {"this_property": ["r²SCAN single point with electric field gradients (4 atoms, 16,000 k-points): 18 s on 16 vCPUs (AMD EPYC).", "r²SCAN single point with electric field gradients (4 atoms, 5,400 k-points): 36 s on 4 vCPUs (AMD EPYC).", "r²SCAN single point (4 atoms, 2,700 k-points): 22 s on 4 vCPUs (AMD EPYC).", "Together these used 8.7 vCPU-minutes."]}}